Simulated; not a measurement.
{"formula": "NaPaBr4", "space_group": "C2/m", "property": "magnetic ground state among collinear orders", "method": {"name": "r²SCAN+rVV10", "program": "dft", "known_error": "On compounds of Ce, Yb and the actinides in our tests, it told rightly whether a magnet has a net moment or is an antiferromagnet in 29 of 41, and gave moments to 30 of 43 that have no magnetic order. Its competing phases and elements may have used any of our builds. Put on one zero, their energies agreed within 0.13 meV per atom in nine of ten, but about one magnetic run in fifty ended in another state."}, "notes": ["The moments are spins alone, and a site's is that within a sphere whose radius is about 0.4 of its atom's shortest bond.", "The values with spin–orbit coupling rest on a further run, with no atom moved and the spins started along c. All the others leave it out.", "Few compounds of Pa have been made, so a missing competing phase is likelier than usual.", "A partly filled 5f shell has several states in r²SCAN, and a calculation can end in one that is up to 0.1 eV per atom above the lowest, with another gap and another ranking of the magnetic orders.", "The moments on protactinium are the spins alone, without the orbital moment, which opposes the spin and is usually as large or larger. The real moments on protactinium, and their order, may be quite different, or they may vanish.", "r²SCAN puts the filled 5f levels of protactinium too high and the empty ones too low, so the real gap may be much wider than r²SCAN's, as it was by 1.5 to 2 eV in our tests of three dioxides.", "With spin–orbit coupling a gap in r²SCAN+rVV10 is usually too narrow, so it needn't be nearer the real one than the gap without."], "caution": "Some of these results are doubtful; see the notes after them.", "structure": {"cell": {"a": 14.608, "b": 3.92, "c": 7.5, "beta": 117.72}, "sites": [["Na", "2a", 0, 0, 0], ["Pa", "2d", 0, 0.5, 0.5], ["Br", "4i", 0.1354, 0, 0.7964], ["Br", "4i", 0.3763, 0, 0.7017]], "relaxed_in": "r²SCAN+rVV10", "starting_structure": "a calculated one from the Alexandria database"}, "values": {"magnetic_order": "ferromagnetic", "kind_of_order_is_decided_in_this_method": false, "net_moment_μB_per_formula_unit": 2.0, "magnetisation_T": 0.12, "site_moments_μB": {"Pa": 1.47}, "with_spin_orbit": {"sizes_of_spin_moments_μB": {"Pa": 1.39}, "net_spin_moment_μB_per_formula_unit": 1.94}, "without_it_on_the_same_k_points": {"sizes_of_spin_moments_μB": {"Pa": 1.47}, "net_spin_moment_μB_per_formula_unit": 2.0}}, "ground_state": {"method": "r²SCAN+rVV10", "program": "dft", "energy_above_hull_meV_per_atom": 68}, "notes_on_the_results": {"notes": ["By their coarse meshes of k-points, the list's energies can be several meV off.", "The magnetic order is undecided, since the lowest states are too close to rank with confidence. One of them has opposed spins and no net moment, and the values are for another.", "This is the lowest state found from 12 collinear starts. The list's distances and energies, per Pa, are from rougher runs with fewer k-points, on the structure relaxed from parallel spins. With the full k-points, and relaxed only where that promised a gain, the best other state lies 0.3 meV per Pa higher. The list leaves out further states, from +175 up."]}}